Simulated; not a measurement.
{"formula": "YFe2Al2C", "space_group": "P4/mmm", "property": "magnetic ordering temperature, exchange couplings and magnons", "method": {"name": "r²SCAN linear response, with a classical Monte Carlo", "program": "The DFT code and UppASD 6.0.2"}, "notes": ["The spins are turned slightly, with all the electrons free to relax, and the energy is mapped on E = −Σ J e·e over pairs of unit vectors, so a positive J favours parallel spins.", "The response is on a k-mesh of 600 points, with 132 empty bands and a smearing of 0.1 eV.", "The model leaves out anisotropy, which can hold a collinear order against a small gain.", "The Curie–Weiss temperature is much rougher than an ordering temperature, and can have the wrong sign where couplings compete.", "A coupling's neighbours are the number of such pairs that an atom of its first site has, on average.", "The remaining notes are on the crystal's structure and ground state.", "r²SCAN puts the magnetic metals Cr, Fe and Co too low in energy beside many of their compounds, so one that has been made can seem unstable, most of all where that element is among its competing phases.", "r²SCAN can give a metal moments that are too large, or that the real one lacks, and can choose the wrong order."], "caution": "Some of these results are doubtful; see the notes after them.", "values": {"neel_temperature_K": null, "mean_field_temperature_K": null, "curie_weiss_temperature_K": -358, "model_keeps_the_order": false, "magnon_bandwidth_meV": null, "mean_spins_with_what_they_induce_μB": {"Fe": 1.72}, "chief_couplings": [{"pair": "Fe–Fe", "distance_Å": 2.77, "neighbours": 2, "spins": "opposed", "J_meV": -76.4}, {"pair": "Fe–Fe", "distance_Å": 2.77, "neighbours": 2, "spins": "parallel", "J_meV": 49.2}, {"pair": "Fe–Fe", "distance_Å": 3.92, "neighbours": 2, "spins": "opposed", "J_meV": -31.2}, {"pair": "Fe–Fe", "distance_Å": 3.92, "neighbours": 2, "spins": "opposed", "J_meV": 5.3}, {"pair": "Fe–Fe", "distance_Å": 5.52, "neighbours": 2, "spins": "opposed", "J_meV": 9.0}, {"pair": "Fe–Fe", "distance_Å": 5.55, "neighbours": 2, "spins": "parallel", "J_meV": -5.5}, {"pair": "Fe–Fe", "distance_Å": 5.55, "neighbours": 2, "spins": "parallel", "J_meV": 0.6}, {"pair": "Fe–Fe", "distance_Å": 6.18, "neighbours": 4, "spins": "parallel", "J_meV": -3.1}, {"pair": "Fe–Fe", "distance_Å": 6.18, "neighbours": 4, "spins": "opposed", "J_meV": -1.5}, {"pair": "Fe–Fe", "distance_Å": 6.77, "neighbours": 4, "spins": "parallel", "J_meV": 6.3}, {"pair": "Fe–Fe", "distance_Å": 6.77, "neighbours": 4, "spins": "parallel", "J_meV": 1.3}]}, "structure": {"cell": {"a": 3.924, "c": 5.519}, "sites": [["Y", "1a", 0, 0, 0], ["Fe", "2e", 0, 0.5, 0.5], ["Al", "2h", 0.5, 0.5, 0.2316], ["C", "1b", 0, 0, 0.5]], "relaxed_in": "r²SCAN", "starting_structure": "a calculated one from the Alexandria database"}, "ground_state": {"method": "r²SCAN", "program": "dft", "energy_above_hull_meV_per_atom": 141, "magnetic_order": "antiferromagnetic"}, "notes_on_the_results": {"notes": ["In this calculation it is a metal.", "All of one atom's couplings add up to: Fe +284 meV. In such a sum each counts as positive where it favours this order. The model fades them out between 7 and 14 Å, and each sum is of the faded ones, though the chief couplings are given whole. Pairs that the crystal's symmetry relates have different couplings in this order, which no Heisenberg model on a rigid lattice would give. One cause may be that the order strains the cell, so that the pairs' lengths differ from those listed by up to 0.02 Å. The couplings are therefore averaged, and then add up to: Fe +47.5 meV. In the model, parallel spins lie 70 meV per spin above this order, with the structure held.", "Cooled in UppASD, the model ends in another collinear order, 21 meV per spin below this order. That gain is 46.6% of the cooled state's energy. In that state the Fe–Fe pairs at 3.92 Å that are opposed in this order have a mean cosine of 0.00, and the Fe–Fe pairs at 6.77 Å that are parallel in this order have a mean cosine of 0.00. That is for the averaged couplings. With those that were calculated, a small turn lowers this order's energy.", "In a classical Monte Carlo (UppASD) the cooled state orders at 201 K, against 344 K in mean field. Since that state isn't the collinear order that was calculated, neither of its temperatures is given as a value. Couplings from small turns may not hold so far from the calculated order, so they suggest only that turning some spins would lower it.", "The remaining notes are on the crystal's structure and ground state.", "In its magnetic order, a distortion strains the crystal by up to 0.4%, which is averaged out in the structure that is given."]}, "run_times": {"this_property": ["r²SCAN single point (12 atoms, 96 k-points, spin-polarised, light settings): 11 s on 4 vCPUs (AMD EPYC).", "r²SCAN single point with exchange couplings (12 atoms, 600 k-points, spin-polarised): 30 min on 16 vCPUs (AMD EPYC).", "UppASD, classical Heisenberg Monte Carlo temperature scan with the model's ground state (4 spins and 552 couplings per cell, supercells of some thousands of spins): 38 s on 16 vCPUs (AMD EPYC).", "Together these used 8.3 vCPU-hours."]}}